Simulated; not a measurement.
{"formula": "TiTa2Sn", "space_group": "Cmcm", "property": "orbital make-up of the electronic states", "method": {"name": "r²SCAN, with Löwdin's projections of the states", "program": "our DFT code", "known_error": "In our tests on 61 crystals, our DFT code and VASP agreed within 0.05 eV on a centre and 1 point on a share nine times in ten, but another choice of orbitals often changes a share by 10 to 60% of itself, and typically moves a centre by 0.1 eV, or by 0.3 for an early metal's d and 0.7 for a metal's p."}, "notes": ["Our DFT code projects the states on free atoms' orbitals, made orthogonal by Löwdin's method, and our own script averages over energy, so counts and shares are approximate.", "A shell's centre is the mean energy of the middle 80% of its filled states, over all its element's atoms, and its marks are the means around their 10% and 90% points. Its count includes its share of the bonds, so a formally empty shell has one too.", "Energies are from the Fermi level, and states are counted down to −17 eV. A shell may have gaps between its marks, so its centre is a mean and needn't be a level. Weight in a distant band can pull a mark far out, and the centre too.", "Densities of states are of both spins, and are converged to about 5%, except beside narrow peaks and in dips. Those at the Fermi level are averaged over about 0.1 eV, so beside a steep edge they take in its tail.", "The rest of the states lies in shells that aren't named, such as most elements' outer s, or in no orbital, as between the atoms. Most metals' empty p shells aren't projected on, so their neighbours' counts and shares take in part of that weight.", "These states are calculated without spin–orbit coupling, which would split Sn 5p and Ta 5d."], "caution": "The crystal's structure or ground state is in some doubt; see the notes after the results.", "values": {"filled_shells": {"Ti 3d": {"electrons_per_atom": 2.9, "centre_eV": -1.36, "lower_mark_eV": -4.0, "upper_mark_eV": -0.2}, "Ta 5d": {"electrons_per_atom": 4.0, "centre_eV": -1.85, "lower_mark_eV": -4.0, "upper_mark_eV": -0.4}, "Sn 5s": {"electrons_per_atom": 1.4, "centre_eV": -7.95, "lower_mark_eV": -9.3, "upper_mark_eV": -4.0}, "Sn 5p": {"electrons_per_atom": 3.1, "centre_eV": -2.89, "lower_mark_eV": -5.3, "upper_mark_eV": -1.0}}, "states_at_the_fermi_level_per_eV_per_atom": 0.92, "mean_states_per_eV_per_atom_in_ranges_from_the_fermi_level": {"−1.5 to 0 eV": 1.06, "−0.3 to 0 eV": 0.94, "0 to 0.3 eV": 0.71, "0 to 1.5 eV": 0.77}, "shares_at_the_fermi_level_percent": {"Ti 3d": 44, "Ta 5d": 42, "Sn 5p": 4, "the rest": 10}, "states_at_the_fermi_level_per_eV_per_atom_of_its_element": {"Ti 3d": 1.6, "Ta 5d": 0.77, "Sn 5s": 0.014, "Sn 5p": 0.16}}, "structure": {"cell": {"a": 4.468, "b": 19.516, "c": 3.526}, "sites": [["Ti", "4c", 0, 0.1837, 0.25], ["Ta", "4c", 0, 0.5557, 0.25], ["Ta", "4c", 0, 0.9386, 0.25], ["Sn", "4c", 0, 0.3284, 0.25]], "relaxed_in": "r²SCAN", "starting_structure": "a calculated one from the Alexandria database"}, "ground_state": {"method": "r²SCAN", "program": "our DFT code", "energy_above_hull_meV_per_atom": 62, "magnetic_order": "antiferromagnetic"}, "notes_on_the_results": {"notes": ["Within 1.5 eV of the Fermi level the density of states, per eV and atom and averaged over about 0.1 eV, is highest (1.39) at −1.40 eV. It stays above half of that from −2.43 to +0.13 eV, which reaches beyond those 1.5 eV. Within 1.5 eV of the Fermi level it is lowest (0.60) at the upper end of that range.", "The remaining notes are on the crystal's structure and ground state.", "DFT often gives a metal weak moments that the real one lacks, so this one's may not be real.", "In its magnetic order, a distortion strains the crystal by up to 0.3% and shifts atoms by up to 0.03 Å, which is averaged out in the structure that is given."]}, "run_times": {"this_property": ["Our DFT code, r²SCAN single point with density of states (16 atoms, 196 k-points, 1,008-point k-mesh for the density of states, spin-polarised): 8.1 min on 16 vCPUs (Intel Xeon)."]}}